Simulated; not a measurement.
{"formula": "CsCaYBr6", "space_group": "P-31c", "property": "Bader charges", "method": {"name": "r²SCAN+rVV10, with Bader's analysis of the density", "program": "our DFT code", "known_error": "In our tests on over 100 crystals, our DFT code's and VASP's mean charges of an element differed by 0.01 e in the median, and by about 0.3 e at most, in perchlorates, where our DFT code's match a calculation with all the electrons."}, "notes": ["A Bader charge is not an oxidation state: in a salt it's usually smaller, and in an alloy it also counts how the atoms share the space.", "Our own script averages the atoms' charges, and gives any maximum of the density on a bond between two like atoms of a non-metal or metalloid to those atoms.", "The remaining notes are on the crystal's structure and ground state.", "The gap of a halide in r²SCAN+rVV10 is typically 25 to 35% too narrow, by our tests."], "structure": {"cell": {"a": 7.403, "c": 15.295}, "sites": [["Cs", "2b", 0, 0, 0], ["Ca", "2c", "1/3", "2/3", 0.25], ["Y", "2d", "2/3", "1/3", 0.25], ["Br", "12i", 0.0085, 0.3843, 0.6424]], "relaxed_in": "r²SCAN+rVV10", "starting_structure": "a calculated one from the Alexandria database"}, "values": {"mean_charges_e": {"Cs": 0.88, "Ca": 1.56, "Y": 2.1, "Br": -0.76}, "mean_basin_volumes_Å3": {"Cs": 40.5, "Ca": 13.7, "Y": 14.8, "Br": 43.8}}, "ground_state": {"method": "r²SCAN+rVV10", "program": "our DFT code", "energy_above_hull_meV_per_atom": 29, "magnetic_order": "none"}, "notes_on_the_results": {"notes": ["The basins leave out 9% of the cell, where the density is under 0.001 electrons per bohr³."]}, "run_times": {"this_property": ["Our DFT code, r²SCAN+rVV10 single point with Bader charges (18 atoms, 75 k-points): 21 s on 16 vCPUs (Intel Xeon)."]}}